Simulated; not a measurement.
{"formula": "K4AuI3", "space_group": "Cmmm", "property": "orbital make-up of the electronic states", "method": {"name": "r²SCAN+rVV10, with Löwdin's projections of the states", "program": "our DFT code", "known_error": "In our tests on 61 crystals, our DFT code and VASP agreed within 0.05 eV on a centre and 1 point on a share nine times in ten, but another choice of orbitals often changes a share by 10 to 60% of itself, and typically moves a centre by 0.1 eV, or by 0.3 for an early metal's d and 0.7 for a metal's p."}, "notes": ["Our DFT code projects the states on free atoms' orbitals, made orthogonal by Löwdin's method, and our own script averages over energy, so counts and shares are approximate.", "A shell's centre is the mean energy of the middle 80% of its filled states, over all its element's atoms, and its marks are the means around their 10% and 90% points. Its count includes its share of the bonds, so a formally empty shell has one too.", "Energies are from the valence-band top, and states are counted down to −12 eV, or −17 for K 3p and I 5p. A shell may have gaps between its marks, so its centre is a mean and needn't be a level. Weight in a distant band can pull a mark far out, and the centre too.", "The shares of the highest filled and the lowest empty state are means over any states that are degenerate with them. Those within 0.3 eV can differ, since a flatter band nearby can outweigh that state.", "These states are calculated without spin–orbit coupling, which would split Au 5d and I 5p.", "The remaining notes are on the crystal's structure and ground state.", "In our tests on compounds of Rh, Ir, Pd, Pt or Au with oxygen or a halogen, the gap in r²SCAN+rVV10 was typically 30 to 50% narrower than HSE06's, which may itself be too wide."], "caution": "Some of these results are doubtful; see the notes after them.", "structure": {"cell": {"a": 9.771, "b": 13.82, "c": 4.888}, "sites": [["K", "4g", 0.2586, 0, 0], ["K", "4j", 0, 0.2546, 0.5], ["Au", "2c", 0.5, 0, 0.5], ["I", "2d", 0, 0, 0.5], ["I", "4e", 0.25, 0.25, 0]], "relaxed_in": "r²SCAN+rVV10", "starting_structure": "a calculated one from the Alexandria database"}, "values": {"filled_shells": {"K 3p": {"electrons_per_atom": 6.0, "centre_eV": -12.59, "lower_mark_eV": -12.7, "upper_mark_eV": -12.5}, "Au 5d": {"electrons_per_atom": 10.0, "centre_eV": -0.96, "lower_mark_eV": -1.1, "upper_mark_eV": -0.8}, "I 5p": {"electrons_per_atom": 5.7, "centre_eV": -0.98, "lower_mark_eV": -1.5, "upper_mark_eV": -0.6}}, "shares_within_0.3_eV_of_the_valence_band_top_percent": {"I 5p": 19, "Au 5d": 1, "the rest": 80}, "shares_within_0.3_eV_of_the_conduction_band_bottom_percent": {"I 5p": 3, "the rest": 96}, "shares_of_the_highest_filled_state_percent": {"I 5p": 7, "Au 5d": 1, "the rest": 92}, "shares_of_the_lowest_empty_state_percent": {"I 5p": 3, "the rest": 97}}, "ground_state": {"method": "r²SCAN+rVV10", "program": "our DFT code", "energy_above_hull_meV_per_atom": 41, "magnetic_order": "none"}, "notes_on_the_results": {"notes": ["The highest energy at which K 3p holds most of the states is −12.54 eV, and the next band begins 1.30 eV above that.", "The rest of the states lies in shells that aren't named, such as most elements' outer s, or in no orbital, as between the atoms. At the valence-band top and conduction-band bottom it is so large that the named shells are a poor description. Most metals' empty p shells aren't projected on, so their neighbours' counts and shares take in part of that weight."]}, "run_times": {"this_property": ["Our DFT code, r²SCAN+rVV10 single point with density of states (8 atoms, 80 k-points, 588-point k-mesh for the density of states): 37 s on 16 vCPUs (Intel Xeon)."]}}